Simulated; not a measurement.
{"formula": "FeCo3", "space_group": "P2/m", "property": "magnetic ground state among collinear orders", "method": {"name": "r²SCAN", "program": "dft", "known_error": "On metals of V to Ni other than oxides and halides in our tests, it told rightly whether a magnet has a net moment or is an antiferromagnet in 82 of 96, made strong magnets' net moments 14% too large on average, and gave moments to 13 of 22 that have no magnetic order. Its competing phases and elements may have used any of our builds. Put on one zero, their energies agreed within 0.13 meV per atom in nine of ten, but about one magnetic run in fifty ended in another state."}, "notes": ["The moments are spins alone, and a site's is that within a sphere whose radius is about 0.4 of its atom's shortest bond.", "A label such as Co1 counts that element's sites, in the structure's order.", "Moments that are too large can reverse the polarisation's sign, as they do in iron.", "r²SCAN puts the magnetic metals Cr, Fe and Co too low in energy beside many of their compounds, so one that has been made can seem unstable, most of all where that element is among its competing phases.", "In our tests r²SCAN made most magnetic metals' net moments too large, a few by over half. A weak moment can be several times too large, and even a large one may not be real."], "caution": "Some of these results are doubtful; see the notes after them.", "values": {"magnetic_order": "ferromagnetic", "kind_of_order_is_decided_in_this_method": true, "net_moment_μB_per_formula_unit": 8.62, "magnetisation_T": 2.24, "site_moments_μB": {"Fe": 2.97, "Co1": 2.1, "Co2": 2.0, "Co3": 2.02, "Co4": 2.04}, "spin_polarisation_at_fermi_level_percent": -66, "list_of_orders": [{"order": "parallel spins", "energy_meV_per_magnetic_atom": 0}, {"order": "spins opposed in none of the Co4–Co4 pairs at 2.42 Å, none of the Co3–Fe pairs at 2.43 Å, all of the Co1–Co4 pairs at 2.43 Å, all of the Co1–Co3 pairs at 2.44 Å and all of the Co1–Co2 pairs at 2.44 Å", "energy_meV_per_magnetic_atom": 147}, {"order": "spins opposed in none of the Co4–Co4 pairs at 2.42 Å, none of the Co3–Fe pairs at 2.43 Å, none of the Co1–Co4 pairs at 2.43 Å, none of the Co1–Co3 pairs at 2.44 Å and all of the Co1–Co2 pairs at 2.44 Å", "energy_meV_per_magnetic_atom": 165}, {"order": "spins opposed in all of the Co4–Co4 pairs at 2.42 Å, none of the Co3–Fe pairs at 2.43 Å, none of the Co1–Co4 pairs at 2.43 Å, none of the Co1–Co3 pairs at 2.44 Å and none of the Co1–Co2 pairs at 2.44 Å", "energy_meV_per_magnetic_atom": 216}, {"order": "Co opposed to Fe (spins opposed in none of the Co4–Co4 pairs at 2.42 Å, all of the Co3–Fe pairs at 2.43 Å, none of the Co1–Co4 pairs at 2.43 Å, none of the Co1–Co3 pairs at 2.44 Å and none of the Co1–Co2 pairs at 2.44 Å)", "energy_meV_per_magnetic_atom": 397}]}, "structure": {"cell": {"a": 4.675, "b": 3.981, "c": 4.883, "beta": 100.05}, "sites": [["Fe", "2m", 0.2486, 0, 0.3722], ["Co", "1b", 0, 0.5, 0], ["Co", "1f", 0, 0.5, 0.5], ["Co", "2m", 0.2477, 0, 0.8733], ["Co", "2n", 0.4989, 0.5, 0.248]], "relaxed_in": "r²SCAN", "starting_structure": "a calculated one from the Alexandria database"}, "ground_state": {"method": "r²SCAN", "program": "dft", "energy_above_hull_meV_per_atom": 23}, "notes_on_the_results": {"notes": ["By their coarse meshes of k-points, the list's energies can be several meV off.", "The polarisation is averaged over about 0.1 eV, and is negative since it favours the minority spin.", "This is the lowest state found from 45 collinear starts. The list's distances and energies, per Fe or Co atom, are from rougher runs with fewer k-points, on the structure relaxed from parallel spins. The list leaves out further states, from +219 up."]}}